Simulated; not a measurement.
{"formula": "IrAs3", "space_group": "Im-3", "property": "a first look at the mean thermal expansion and, from orthorhombic up, each axis's", "method": {"name": "quasi-harmonic phonons in a learned potential, starting from the crystal as relaxed in r²SCAN", "program": "the learned potential PET-MAD", "settings": {"potential": "PET-MAD"}, "run_in": "PET-MAD", "by_quantity": ["bulk modulus: PET-MAD, Reuss's bound at 300 K, on a structure that the potential relaxed and DFT didn't", "Grüneisen parameter, linear thermal expansion: PET-MAD, quasi-harmonic to first order, on a structure that the potential relaxed and DFT didn't, at 300 K", "heat capacity: PET-MAD, quasi-harmonic to first order, at constant pressure, on a structure that the potential relaxed and DFT didn't, at 300 K", "mean linear thermal expansion: PET-MAD, quasi-harmonic to first order, on a structure that the potential relaxed and DFT didn't"], "in_general": "The potential, not DFT, relaxes the crystal, whose phonons are calculated with it pulled and pushed. Grüneisen's relation gives the expansion, at the volume of 0 K. A potential's phonons can change erratically with strain. Which axis expands most is often wrong. The potential gives the forces and stresses. Our own scripts relax the crystal and take its compliance and force constants by finite differences, phonopy interpolates those, and the scripts sum over the modes.", "caveats": ["This first-order formula was chosen here over the full quasi-harmonic one because it matched measured expansions better, and this crystal may have been among those compared."]}, "structure": {"cell": {"a": 8.514}, "sites": [["Ir", "8c", 0.25, 0.25, 0.25], ["As", "24g", 0, 0.1451, 0.3479]], "relaxed_in": "r²SCAN", "starting_structure": "a measured one from the Crystallography Open Database"}, "values": {"mean_linear_thermal_expansion_at_300_K_by_a_learned_potential_in_10⁻⁶/K": 8.0, "mean_linear_thermal_expansion_from_300_to_1000_K_by_a_learned_potential_in_10⁻⁶/K": 8.5, "mean_Grüneisen_parameter_at_300_K_by_a_learned_potential": 1.46, "thermal_pressure_coefficient_at_300_K_by_a_learned_potential_in_MPa/K": 2.93, "Reuss_bulk_modulus_at_300_K_by_a_learned_potential_in_GPa": "119.2 (and 124.2 at 0 K without vibrations)", "heat_capacity_at_constant_pressure_at_300_K_by_a_learned_potential_in_J/(K·mol_of_atoms)": 23.5, "thermal_expansion_along_a_at_300_K_by_a_learned_potential_in_10⁻⁶/K": 8.0, "thermal_expansion_along_b_at_300_K_by_a_learned_potential_in_10⁻⁶/K": 8.0, "thermal_expansion_along_c_at_300_K_by_a_learned_potential_in_10⁻⁶/K": 8.0}, "notes_on_the_results": {"notes": ["Thermal expansion, quasi-harmonic to first order, in the learned potential PET-MAD, which learned r²SCAN. The potential itself relaxed the crystal, to 19.22 Å³ per atom, and every value here is for that structure, which DFT didn't relax. The phonons are on a dense mesh, with the crystal pulled and pushed a little. It leaves out electrons, spins, defects, melting and other changes of phase, and any anharmonicity beyond the modes' shift with strain.", "At 300 K the mean linear coefficient is 8.0 × 10⁻⁶/K. The mean coefficient is 4.6 at 100 K, 7.3 at 200 K, 8.3 at 400 K, 8.4 at 500 K, 8.5 at 700 K, 8.6 at 1000 K and 8.6 at 1300 K, and averages 8.5 from 300 to 1000 K. The modes and the stiffness are kept as at 0 K, so a real crystal's coefficient usually rises further when hot.", "At 300 K the coefficient is the mean Grüneisen parameter, 1.46, times the heat capacity, 2.00 J/(K cm³), over three times the bulk modulus, 122.0 GPa by Reuss's bound, all at the volume that zero-point motion gives at 0 K. The first two multiply to the thermal pressure coefficient, by which the pressure rises at fixed volume: 2.93 MPa/K.", "The lowest third of the modes, at 108 cm⁻¹ on average and with 56% of their kinetic energy on As, have a Grüneisen parameter of 1.00, and add 1.9 × 10⁻⁶/K to the mean coefficient. For the middle third (190 cm⁻¹, 79% on As) those are 1.62 and 3.0, and for the highest (254 cm⁻¹, 90% on As) 1.81 and 3.1.", "Zero-point motion changes the static crystal's volume by +0.37%, and warming to 300 K by a further +0.47%. That takes the bulk modulus from the static crystal's 124.2 GPa to 119.2. The heat capacity at 300 K is 23.2 J/(K·mol of atoms) at constant volume, and 23.5 at constant pressure."]}, "run_times": {"this_calculation": ["The learned potential PET-MAD, relaxation (16 atoms): 15 s on 4 vCPUs (AMD EPYC).", "The learned potential PET-MAD, relaxation, and quasi-harmonic phonons in supercells (16-atom unit cell): 2.4 min on 4 vCPUs (AMD EPYC).", "Together these used 10 vCPU-minutes."]}}